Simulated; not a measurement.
{"material": "amorphous SiO₂/largely crystalline HfO₂ with an oxide layer of 75% Ba and 25% W", "family": "dipole layers between amorphous silica and largely crystalline hafnia", "design": {"dopant": "W", "codopant": "Ba", "share": 75}, "added_cations_1e14_per_cm2": {"Ba": 5.44, "W": 1.81}, "method": "Learned potentials made this structure. NEP89 quenched the two films, and PET-MAD relaxed them, and then, with every mass set to 25 u, melted the middle of the stack at 5000 K, held it at 3200 K for 4.5 ps, cooled it to 1400 K in 9 ps and then to 100 K, and relaxed it. r²SCAN at 500 eV (PAW, Γ point, dipole correction) then relaxed it for up to 12 steps, towards 0.12 eV/Å. Atoms tagged 0 stayed where the potentials put them, and those tagged 2 moved as one body. The undoped stacks' and crystalline oxides' values were calculated beforehand in the DFT code, with the same PAW files. A threshold shift is the vacuum step of a blank, which is the same stack with a layer of HfO₂, less this stack's.", "check_against_measurements": "This method missed its check: for six elements, differences between mean shifts were 0.32 V off, where 0.25 was allowed and predicting no change gives 0.44. That supports a large change's direction, and not its size. The other quantities are unchecked. No measured shift was compared for Ba. No measured shift was compared for W.", "limits": "There is no silicon channel, gate metal or fixed charge, and the layer was put at the interface by hand. The potentials have no explicit long-range electrostatics. PET-MAD's energies favour large dipoles more than r²SCAN's do, so it probably exaggerates differences between layers. The slab's free faces can set its gap. The melt's height is fixed by an assumed volume for each oxide, which the added thickness mostly repeats.", "note": "This is one small glass. Its step scatters from glass to glass by 0.6 to 1.2 V, depending on the layer, so only the mean of many is a prediction. A state's shares are as the DFT code divides it among the atoms, and another division would give other shares.", "zero_of_the_shifts": "The blank only adds HfO₂ to HfO₂, which should shift nothing, yet its vacuum step lies 0.26 ± 0.05 V from that of the stack with no layer, for an unknown cause. So the zero of these shifts is unsure by about that much, and those from the blank were mostly more negative than the measured ones.", "threshold_shift_of_all_cells_V": {"mean": -1.109, "standard_error": 0.077, "cells": 126, "mean_from_the_stack_with_no_layer": -0.844}, "r2SCAN": {"vacuum_step_hafnia_less_silica_eV": -0.886, "slab_gap_eV": 3.502, "highest_filled_state_shares": {"O": 0.93, "Si": 0.0, "Hf": 0.04, "Ba": 0.02, "W": 0.01}, "lowest_empty_state_shares": {"O": 0.4, "Si": 0.0, "Hf": 0.06, "Ba": 0.02, "W": 0.51}, "threshold_shift_V": -0.38, "largest_force_left_eV_per_angstrom": 0.114, "dopants": {"Ba": {"effective_coordination_number": 5.33, "oxygen_bond_angstrom": 2.702, "share_of_its_oxygens_on_Si": 0.58, "share_of_its_oxygens_on_Hf": 0.27}, "W": {"effective_coordination_number": 4.35, "oxygen_bond_angstrom": 1.847, "share_of_its_oxygens_on_Si": 0.1, "share_of_its_oxygens_on_Hf": 0.5}}, "Si_O_Si_bridges": 43, "oxygens_on_one_Si": 10, "O_O_bonds": 0}, "structure_from_the_learned_potentials": {"cell_angstrom": [10.5, 10.5, 30.0], "elements": "O O Si O O O O O O Si Si O Si Si Si O O O Si O O O Si O O O Si Si O O Si O O O Si O Si O O Si O O O O O Si O Si O Si Si O O Si Si Si O O O O O Si O O O O Si Si O O O O Hf O O Hf Hf O O Hf O O O Hf O O O O O O O O O Hf O O O Hf Hf O O Hf O Hf O O Hf O Hf O Hf O O O Hf O Hf Hf O O O O O Hf Hf O Hf Hf Hf Hf O O O O O O Hf O O O O Hf O O Ba O Ba O O O W Ba W O O O Ba O Ba O O O Ba O", "tags": "01111011100000101111101111100001011011100010001001100011011011101101010121122121111122211211222211222111122221212111122222112112111111221122222211111111111111111111", "positions_angstrom": [[4.499, 5.243, 8.091], [2.03, 2.584, 9.662], [0.151, 2.489, 17.272], [6.446, 4.942, 9.963], [5.193, 8.081, 12.417], [5.368, 9.921, 7.921], [6.544, 5.89, 13.002], [9.964, 2.968, 9.632], [7.057, 7.291, 10.696], [0.792, 3.009, 8.742], [7.914, 2.068, 6.467], [8.447, 5.785, 8.6], [2.76, 0.124, 5.727], [0.438, 2.083, 5.957], [7.742, 5.949, 10.062], [2.792, 8.955, 5.313], [1.145, 5.994, 10.916], [9.41, 0.449, 10.392], [10.281, 6.717, 11.547], [9.568, 6.581, 16.573], [3.231, 1.273, 11.503], [0.823, 3.657, 5.572], [2.779, 10.233, 11.043], [5.984, 1.042, 9.93], [7.686, 8.267, 13.103], [7.886, 2.471, 11.055], [3.138, 2.764, 10.796], [3.788, 9.513, 8.114], [1.086, 4.467, 8.023], [6.609, 2.054, 5.462], [2.963, 7.455, 6.144], [1.199, 10.231, 10.921], [4.731, 3.863, 5.837], [5.772, 2.099, 12.53], [4.86, 4.848, 9.626], [4.02, 1.155, 5.308], [2.6, 5.568, 11.471], [10.042, 8.179, 10.758], [7.205, 0.012, 11.947], [8.201, 5.135, 7.144], [9.337, 1.757, 5.714], [6.716, 5.608, 6.574], [10.18, 2.365, 12.254], [8.079, 3.522, 7.171], [2.84, 0.066, 7.346], [6.01, 0.874, 8.337], [4.461, 3.335, 10.082], [5.057, 2.26, 5.995], [9.622, 5.495, 6.373], [9.456, 2.039, 10.869], [6.639, 1.455, 11.37], [3.342, 8.028, 7.621], [1.396, 0.926, 5.267], [5.08, 5.308, 6.562], [3.704, 7.929, 13.034], [6.637, 7.304, 12.308], [7.493, 1.018, 7.658], [3.034, 9.288, 12.345], [2.955, 6.518, 12.738], [1.676, 6.366, 6.161], [3.836, 5.81, 10.452], [8.112, 9.829, 13.12], [9.007, 5.698, 11.107], [4.261, 6.503, 5.764], [3.489, 9.691, 9.718], [10.421, 6.892, 13.106], [0.707, 5.04, 6.51], [10.189, 9.748, 11.163], [0.707, 1.94, 7.539], [2.636, 3.936, 11.869], [5.08, 1.998, 7.608], [9.728, 9.881, 12.753], [9.061, 4.699, 23.194], [5.611, 10.225, 21.082], [4.316, 7.365, 18.819], [3.81, 2.113, 24.3], [7.31, 2.114, 24.302], [0.176, 2.327, 18.926], [5.558, 6.062, 24.675], [1.858, 9.073, 19.235], [1.961, 10.214, 20.999], [5.587, 5.004, 21.027], [1.477, 3.448, 17.111], [9.031, 8.869, 19.574], [0.306, 8.836, 22.918], [9.062, 3.257, 24.724], [3.809, 8.835, 22.915], [3.906, 10.013, 19.266], [7.474, 2.427, 18.913], [3.813, 6.114, 22.716], [5.776, 4.35, 16.866], [2.333, 9.731, 17.365], [7.304, 8.834, 22.917], [9.054, 9.948, 23.202], [7.307, 6.115, 22.716], [9.055, 0.814, 24.674], [7.368, 4.937, 19.109], [0.409, 6.372, 20.546], [5.557, 9.952, 23.204], [7.314, 3.585, 22.908], [2.058, 3.255, 24.718], [0.24, 1.085, 20.656], [5.385, 2.193, 20.401], [5.718, 3.637, 18.604], [9.136, 4.974, 21.028], [0.31, 6.116, 22.715], [5.562, 4.702, 23.193], [5.558, 0.817, 24.681], [0.306, 7.358, 24.304], [7.358, 10.215, 19.111], [3.808, 7.36, 24.304], [0.13, 10.226, 19.144], [9.053, 8.503, 24.729], [0.344, 5.006, 18.922], [8.975, 3.733, 19.412], [2.202, 7.462, 20.523], [7.285, 6.29, 20.623], [0.308, 2.112, 24.298], [2.057, 6.06, 24.671], [3.812, 3.584, 22.906], [2.058, 0.813, 24.671], [0.305, 0.865, 22.715], [7.741, 0.002, 14.508], [7.195, 1.153, 20.577], [7.304, 7.359, 24.306], [1.732, 6.148, 16.519], [2.059, 3.602, 19.279], [2.057, 9.947, 23.199], [5.633, 8.824, 19.468], [3.938, 6.198, 20.494], [5.138, 9.823, 16.926], [9.024, 2.248, 20.86], [2.045, 4.966, 20.952], [9.031, 10.208, 21.111], [3.815, 0.865, 22.717], [2.057, 8.502, 24.727], [3.742, 1.065, 20.599], [9.421, 3.64, 17.258], [7.305, 0.865, 22.718], [0.31, 3.585, 22.904], [5.555, 8.506, 24.733], [2.061, 4.699, 23.193], [9.058, 6.062, 24.673], [5.56, 3.259, 24.719], [5.084, 0.116, 14.001], [1.989, 2.302, 20.86], [8.061, 4.085, 13.374], [3.59, 8.202, 14.591], [5.172, 1.805, 17.606], [10.395, 1.338, 16.244], [3.81, 0.521, 17.293], [7.587, 0.947, 16.804], [0.19, 5.25, 16.647], [0.22, 7.772, 18.994], [9.111, 7.453, 20.954], [7.365, 7.717, 19.073], [4.429, 6.403, 16.432], [5.593, 7.519, 20.972], [0.756, 8.276, 15.016], [3.814, 4.571, 19.03], [2.95, 1.726, 18.688], [3.306, 1.093, 15.671], [1.334, 2.405, 14.117], [0.019, 4.522, 15.026]]}, "structure_after_r2SCAN": {"cell_angstrom": [10.5, 10.5, 30.0], "elements": "O O Si O O O O O O Si Si O Si Si Si O O O Si O O O Si O O O Si Si O O Si O O O Si O Si O O Si O O O O O Si O Si O Si Si O O Si Si Si O O O O O Si O O O O Si Si O O O O Hf O O Hf Hf O O Hf O O O Hf O O O O O O O O O Hf O O O Hf Hf O O Hf O Hf O O Hf O Hf O Hf O O O Hf O Hf Hf O O O O O Hf Hf O Hf Hf Hf Hf O O O O O O Hf O O O O Hf O O Ba O Ba O O O W Ba W O O O Ba O Ba O O O Ba O", "tags": "01111011100000101111101111100001011011100010001001100011011011101101010121122121111122211211222211222111122221212111122222112112111111221122222211111111111111111111", "positions_angstrom": [[4.499, 5.243, 8.091], [2.028, 2.564, 9.646], [0.101, 2.43, 17.089], [6.447, 4.894, 9.931], [5.167, 8.01, 12.404], [5.368, 9.921, 7.921], [6.535, 5.79, 12.871], [9.953, 2.955, 9.612], [7.016, 7.265, 10.633], [0.792, 3.009, 8.742], [7.914, 2.068, 6.467], [8.447, 5.785, 8.6], [2.76, 0.124, 5.727], [0.438, 2.083, 5.957], [7.723, 5.92, 10.046], [2.792, 8.955, 5.313], [1.136, 5.943, 10.856], [9.42, 0.405, 10.31], [10.281, 6.694, 11.478], [9.491, 6.507, 16.386], [3.209, 1.246, 11.485], [0.823, 3.657, 5.572], [2.768, 10.207, 11.024], [5.988, 1.033, 9.925], [7.671, 8.167, 13.038], [7.911, 2.408, 11.068], [3.133, 2.736, 10.781], [3.788, 9.513, 8.114], [1.086, 4.467, 8.023], [6.609, 2.054, 5.462], [2.963, 7.455, 6.144], [1.199, 10.166, 10.851], [4.731, 3.863, 5.837], [5.788, 2.017, 12.528], [4.859, 4.815, 9.616], [4.02, 1.155, 5.308], [2.584, 5.531, 11.436], [10.037, 8.127, 10.644], [7.216, -0.07, 11.885], [8.201, 5.135, 7.144], [9.337, 1.757, 5.714], [6.716, 5.608, 6.574], [10.237, 2.282, 12.191], [8.079, 3.522, 7.171], [2.84, 0.066, 7.346], [6.01, 0.874, 8.337], [4.453, 3.304, 10.065], [5.057, 2.26, 5.995], [9.622, 5.495, 6.373], [9.472, 1.981, 10.829], [6.661, 1.398, 11.366], [3.342, 8.028, 7.621], [1.396, 0.926, 5.267], [5.08, 5.308, 6.562], [3.668, 7.883, 12.995], [6.603, 7.23, 12.244], [7.493, 1.018, 7.658], [3.03, 9.254, 12.31], [2.926, 6.472, 12.708], [1.676, 6.366, 6.161], [3.833, 5.776, 10.439], [8.121, 9.721, 13.046], [8.989, 5.679, 11.089], [4.261, 6.503, 5.764], [3.51, 9.676, 9.713], [10.448, 6.9, 13.026], [0.707, 5.04, 6.51], [10.184, 9.69, 11.074], [0.707, 1.94, 7.539], [2.627, 3.907, 11.848], [5.08, 1.998, 7.608], [9.724, 9.789, 12.658], [9.003, 4.63, 23.003], [5.563, 10.153, 20.895], [4.206, 7.325, 18.654], [3.751, 2.043, 24.108], [7.251, 2.044, 24.11], [0.119, 2.262, 18.739], [5.5, 5.992, 24.484], [1.811, 8.988, 19.071], [1.908, 10.148, 20.813], [5.52, 4.927, 20.825], [1.425, 3.391, 16.922], [8.973, 8.795, 19.392], [0.247, 8.766, 22.727], [9.004, 3.188, 24.532], [3.751, 8.766, 22.724], [3.844, 9.96, 19.101], [7.408, 2.37, 18.759], [3.755, 6.044, 22.525], [5.674, 4.233, 16.705], [2.284, 9.635, 17.198], [7.246, 8.765, 22.726], [8.996, 9.878, 23.01], [7.249, 6.046, 22.525], [8.997, 0.744, 24.483], [7.306, 4.873, 18.925], [0.339, 6.298, 20.364], [5.499, 9.882, 23.013], [7.256, 3.516, 22.717], [2.0, 3.185, 24.526], [0.188, 1.014, 20.464], [5.322, 2.121, 20.236], [5.653, 3.571, 18.459], [9.089, 4.908, 20.831], [0.252, 6.046, 22.524], [5.504, 4.632, 23.002], [5.5, 0.747, 24.489], [0.248, 7.289, 24.113], [7.304, 10.154, 18.926], [3.75, 7.29, 24.113], [0.085, 10.15, 18.957], [8.995, 8.434, 24.538], [0.291, 4.945, 18.724], [8.917, 3.663, 19.229], [2.13, 7.391, 20.366], [7.218, 6.226, 20.43], [0.25, 2.043, 24.107], [1.999, 5.99, 24.48], [3.754, 3.514, 22.715], [2.0, 0.743, 24.48], [0.247, 0.795, 22.524], [7.775, -0.126, 14.444], [7.144, 1.079, 20.397], [7.246, 7.29, 24.114], [1.674, 6.119, 16.355], [2.002, 3.535, 19.093], [1.999, 9.877, 23.008], [5.567, 8.765, 19.297], [3.859, 6.13, 20.313], [5.088, 9.73, 16.779], [8.98, 2.184, 20.675], [1.976, 4.896, 20.761], [8.973, 10.144, 20.917], [3.757, 0.795, 22.526], [1.999, 8.433, 24.536], [3.674, 1.014, 20.428], [9.366, 3.568, 17.067], [7.247, 0.796, 22.527], [0.252, 3.515, 22.713], [5.496, 8.437, 24.542], [2.003, 4.629, 23.002], [9.0, 5.992, 24.482], [5.502, 3.19, 24.528], [5.103, 0.009, 13.947], [1.922, 2.246, 20.682], [8.163, 4.075, 13.323], [3.537, 8.164, 14.547], [5.122, 1.704, 17.472], [10.357, 1.272, 16.065], [3.764, 0.435, 17.148], [7.547, 0.924, 16.656], [0.144, 5.206, 16.487], [0.16, 7.693, 18.819], [9.039, 7.391, 20.769], [7.291, 7.649, 18.894], [4.401, 6.347, 16.291], [5.518, 7.445, 20.782], [0.753, 8.316, 14.974], [3.745, 4.512, 18.843], [2.877, 1.658, 18.509], [3.265, 1.002, 15.518], [1.408, 2.383, 14.043], [0.003, 4.468, 14.865]]}, "run_times": ["melt and quench of 2 cells with the learned potential PET-MAD, 64 runs (164 atoms): 1,806 to 5,911 s each on 4 vCPUs (AMD EPYC, Intel Xeon).", "r²SCAN relaxation, 127 runs (164 atoms): 127 to 850 s each on 16 vCPUs (AMD EPYC, Intel Xeon).", "HSE06 single point, 4 runs (164 atoms): 457 to 719 s each on 16 vCPUs (AMD EPYC)."]}